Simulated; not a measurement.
{"formula": "Hf3O3N2", "space_group": "Cm", "property": "point defect", "of": {"defect": "N vacancy", "site": ["N", "2a", 0.1591, 0, 0.5114]}, "method": {"name": "DD-RSH-CAM supercell at one k-point, with the atoms held where r²SCAN left them after a search in PBEsol, and corrected for its size", "program": "VASP 6.6.1, with our DFT code for the band gap and the permittivities, and pydefect 0.10.1 for the correction", "known_error": "Seven anion vacancies' levels were 0.2 eV from measured ones on average."}, "notes": ["Each charge's spin was chosen in PBEsol, at a k-point that splits degenerate levels, so a higher one may be the true one.", "The remaining notes are on the crystal's structure and ground state.", "The gap in r²SCAN is typically 20 to 30% too narrow, by our tests."], "caution": "Some of these results are doubtful; see the notes after them.", "structure": {"cell": {"a": 10.465, "b": 4.037, "c": 10.541, "beta": 90.37}, "sites": [["Hf", "2a", 0, 0, 0], ["Hf", "2a", 0.0023, 0, 0.378], ["Hf", "2a", 0.0527, 0, 0.6809], ["Hf", "2a", 0.6686, 0, 0.1891], ["Hf", "2a", 0.7135, 0, 0.5004], ["Hf", "2a", 0.7164, 0, 0.8716], ["O", "2a", 0.1076, 0, 0.1846], ["O", "2a", 0.1689, 0, 0.866], ["O", "2a", 0.8147, 0, 0.3211], ["O", "2a", 0.8191, 0, 0.0563], ["O", "2a", 0.9043, 0, 0.5531], ["O", "2a", 0.9083, 0, 0.8248], ["N", "2a", 0.1591, 0, 0.5114], ["N", "2a", 0.5565, 0, 0.3553], ["N", "2a", 0.5621, 0, 0.0102], ["N", "2a", 0.6225, 0, 0.6931]], "relaxed_in": "r²SCAN", "starting_structure": "a calculated one from the Alexandria database"}, "values": {"host_band_gap_eV": 5.23, "stable_charges": [3, 2, 1, -1, -2, -3], "further_charges_may_be_stable": true, "transition_levels": [{"charges": "+3/+2", "above_valence_band_eV": 2.15, "below_conduction_band_eV": 3.08}, {"charges": "+2/+1", "above_valence_band_eV": 2.65, "below_conduction_band_eV": 2.58}, {"charges": "+1/-1", "above_valence_band_eV": 4.48, "below_conduction_band_eV": 0.74}, {"charges": "-1/-2", "above_valence_band_eV": 4.81, "below_conduction_band_eV": 0.42}, {"charges": "-2/-3", "above_valence_band_eV": 5.22, "below_conduction_band_eV": 0.01}]}, "ground_state": {"method": "r²SCAN", "program": "our DFT code", "energy_above_hull_meV_per_atom": 20, "magnetic_order": "none"}, "notes_on_the_results": {"notes": ["Charges from +3 to −3 were calculated, in a supercell of 80 atoms whose images lie 10.5 Å apart. There, at one mean-value k-point, away from Γ, VASP relaxed 16 defect structures with PBEsol, and then, with r²SCAN, the best at each charge that the defect held. A relaxation stops, often at its first step in the second functional, once it is predicted to gain under 4 meV more in the first or 8 meV in the second, and that gain is counted. One that runs out of steps may have up to 50 meV left. The size correction (after Kumagai and Oba) uses a static permittivity of 12 to 22 by axis. Of three sites it is on the one that is lowest at a charge of +3, by 0.57 and 1.31 eV in PBEsol. Its other charges were started only there, and on another site its levels may differ. Of the four sites that N has, only three were calculated.", "VASP then ran DD-RSH-CAM on seven of the defect's structures and on the perfect cell, with the atoms held. Those are the states that were stable in r²SCAN or might become so, and the hybrid hasn't tested any other charge. The valence-band top is the perfect cell's highest level, moved by r²SCAN's step from its k-point to the true top, and the gap of 5.2 eV is DD-RSH-CAM's by our DFT code. These values leave out spin–orbit coupling, which narrows the ground state's gap by 0.03 eV. DD-RSH-CAM's share of exact exchange falls from 100% at short range to 20% at long range, which is the inverse of the crystal's electronic permittivity, and is half way between at 0.3 Å. Where a band edge is made of d levels whose shell isn't full, DD-RSH-CAM's gap can be far too wide: by 1 to 3 eV in the monoxides from MnO to NiO (Liu et al., 2020, J. Phys.: Condens. Matter 32, 015502). In our tests it is 0.7 eV too wide in TiO₂, whose shell is empty, and in LiCoO₂, whose cobalt has no moment, it is 6.5 eV where HSE06 gives 4.2.", "As the Fermi level rises through the gap, the defect's charge goes from +3 to +2, then +1, then −1, then −2, then −3. (+3/+2) lies 2.15 eV above the valence-band top and 3.08 eV below the conduction-band bottom. (+2/+1) lies 2.65 eV above the valence-band top and 2.58 eV below the conduction-band bottom. (+1/−1) lies 4.48 eV above the valence-band top and 0.74 eV below the conduction-band bottom. It takes more than one electron at once, but there the charge 0 lies 0.02 eV higher, so near that a negative U isn't shown. (−1/−2) lies 4.81 eV above the valence-band top and 0.42 eV below the conduction-band bottom. (−2/−3) lies 5.22 eV above the valence-band top and 0.01 eV below the conduction-band bottom.", "Counting from the valence-band top, the study from r²SCAN's energies, in HSE06's gap of 4.4 eV, has (+3/+2) at 1.59 eV; (+2/+1) at 2.12 eV; (+1/0) at 3.85 eV; (0/−1) at 3.90 eV; (−1/−2) at 4.21 eV. That puts (+3/+2) 2.83 eV, (+2/+1) 2.31 eV, (+1/0) 0.57 eV, (0/−1) 0.53 eV and (−1/−2) 0.22 eV below HSE06's conduction-band bottom.", "At a charge of +3, its 4 nearest Hf (at first 2.10 to 2.15 Å away) move about 0.2 Å outwards. At a charge of +2, with one unpaired electron and 63% of the atoms' spin on four Hf, its 4 nearest Hf (at first 2.10 to 2.15 Å away) move about 0.15 Å outwards. At a charge of +1, its 4 nearest Hf (at first 2.10 to 2.15 Å away) move about 0.05 Å outwards. At a charge of −1, with two unpaired electrons and 39% of the atoms' spin on one Hf, its 4 nearest Hf (at first 2.10 to 2.15 Å away) move about 0.05 Å inwards. At a charge of −2, with one unpaired electron and 65% of the atoms' spin on two Hf, its 4 nearest Hf (at first 2.10 to 2.15 Å away) move by up to 0.2 Å inwards.", "That near the conduction-band bottom, and at so high a charge, (−2/−3) may not lie in the gap at all, given the error of the correction for the cell's size.", "The study in r²SCAN has these doubts, which the hybrid hasn't tested. With the Fermi level at the valence-band top, O on N's site and a distant vacancy of O together cost 0.9 eV less, so there this vacancy may turn into such a pair.", "The remaining notes are on the crystal's structure and ground state.", "The crystal lies 20 meV per atom above another structure of this formula, one from our own calculations in space group Cmc2_1."]}, "run_times": {"this_property": ["Our DFT code, r²SCAN DFPT permittivity and Born charges with their ground state (16 atoms, 48 k-points, further k-points of its own for the field's response): 32 s on 16 vCPUs (AMD EPYC).", "Our DFT code, RPA@r²SCAN dielectric matrix at one q-point with its ground state (16 atoms, 3 k-points, 929 empty bands, 150 eV screening cutoff): 31 s on 16 vCPUs (AMD EPYC).", "Our DFT code, DD-RSH-CAM single point (16 atoms, 24 k-points): 82 s on 16 vCPUs (AMD EPYC).", "Our DFT code, DD-RSH-CAM's screened stand-in single point with band energies (16 atoms, 24 k-points, bands at 3 k-points): 1.7 min on 16 vCPUs (AMD EPYC).", "Our DFT code, r²SCAN single point (16 atoms, 48 k-points): 20 s on 4 vCPUs (AMD EPYC).", "Our DFT code, HSE06 single point with band energies (16 atoms, 24 k-points, bands at 3 k-points): 87 s on 16 vCPUs (AMD EPYC).", "Our DFT code, r²SCAN single point with band energies (16 atoms, 98 k-points, bands at 4 k-points): 25 s on 4 vCPUs (AMD EPYC).", "Our DFT code, r²SCAN DFPT Γ-point phonons, permittivity and Born charges with their ground state (16 atoms, 48 k-points, further k-points of its own for the field's response): 89 s on 16 vCPUs (AMD EPYC).", "pydefect, finite-size charge corrections, 26 runs: 2 to 3 s each on 4 vCPUs, summing to 61 s.", "Its runs, timed or not, include those on the perfect crystal, and the semilocal search for the defect's structures."]}}